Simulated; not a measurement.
{"formula": "Ca2Pt3AgSi4", "space_group": "P-4m2", "property": "optical response and colour of a metal", "method": {"name": "r²SCAN", "program": "dft", "known_error": "In our tests on 21 metals, its reflectance near 633 nm missed the measured one by 4 percentage points in the median, but by 19 to 28 in copper, TiN and AuAl₂, and in an earlier test by 38 in VN."}, "notes": ["The spectrum is that of independent particles, without local fields or spin–orbit coupling. The free electrons' damping isn't calculated, but taken as 0.1 eV. The transitions between bands are smeared by 0.1 eV, and their lifetimes, which would smooth peaks and dips, are left out.", "A reflectance is a flat surface's at normal incidence, and the colour is that of its mirror reflection in daylight. They and ε are means over polarisations. The film is free-standing and has that mean ε, and the sunlight is AM1.5G. The sphere is far smaller than the wavelength, and a value for a range is a mean over photon energy.", "The lowest plasmon is taken as the first energy at which ε₁ rises through zero with an ε₂ under 2, or under 5 if that zero is sharp. The strongest peak of energy loss can lie far higher. Over 8 eV ε₁ often grazes zero, so the plasmon can be many eV wide, and another zero could have counted. Its energy hasn't been tested against measurement."], "values": {"unscreened_plasma_energy_of_free_electrons_eV": 4.86, "least_unscreened_plasma_energy_over_polarisations_eV": 2.88, "polarisation_of_plasmon_and_onset": "across c", "lowest_plasmon_eV": 16.58, "interband_onset_eV": null, "reflectance_percent": {"450 nm": 47, "550 nm": 59, "633 nm": 66, "650 nm": 67}, "permittivity_at_633_nm": {"ε1": -9.9, "ε2": 11}, "interband_ε2": {"0.5 eV": 73, "0.75 eV": 56, "1 eV": 41, "1.25 eV": 24, "1.5 eV": 21, "2 eV": 11, "3 eV": 6.1, "5 eV": 6.7}, "plasmonic_quality_−ε1/ε2_at_633_nm": 0.87, "colour_CIELAB": {"L*": 82, "a*": 0, "b*": 12, "C*": 12}, "sunlight_absorbed_by_an_opaque_piece_percent": 34, "daylight_through_a_10_nm_film_percent": 40, "width_of_hyperbolic_range_eV": 0.0, "absorption_of_a_small_sphere_in_water_um2_per_um3": {"400 to 700 nm": 31, "700 to 1350 nm": 4.6}, "mean_interband_ε2_from_800_to_2500_nm": 40}, "structure": {"cell": {"a": 4.222, "c": 9.956}, "sites": [["Ca", "2g", 0, 0.5, 0.2549], ["Pt", "1a", 0, 0, 0], ["Pt", "2g", 0, 0.5, 0.6222], ["Ag", "1b", 0.5, 0.5, 0], ["Si", "1c", 0.5, 0.5, 0.5], ["Si", "1d", 0, 0, 0.5], ["Si", "2g", 0, 0.5, 0.8623]], "relaxed_in": "r²SCAN", "starting_structure": "a calculated one from the Alexandria database"}, "ground_state": {"method": "r²SCAN", "program": "dft", "energy_above_hull_meV_per_atom": 25, "magnetic_order": "none"}, "notes_on_the_results": {"notes": ["The free electrons' plasma energy is 4.86 eV (5.6 across c and 2.9 along c). The plasmon is given for light polarised across c, where the crystal conducts best. That polarisation's ε₁ first rises through zero at 2.98 eV, but with an ε₂ of 7.1 that is too damped to count as a plasmon. The lowest zero that is sharp, or has little loss, is the plasmon at 16.58 eV. By axis, the lowest plasmons are: none under 8 eV (a zero at 2.98 eV is too damped) across c and 3.36 eV (a zero at 0.21 eV is too damped) along c.", "Up to 8 eV, the mean ε₂ of the transitions between bands has a local peak of 7.0 at 5.3 eV. For light polarised across c, the ε₂ of the transitions between bands is already over 1 at 0.3 eV, the lowest energy that is looked at, so no onset is given. A clear window, in which it stays under 1 just above the plasmon, is looked for only where the plasmon lies under 5 eV.", "At 633 nm, depending on the polarisation, it reflects 62% across c and 72% along c, a contrast of 10 points.", "Between 0.5 and 5 eV, a small sphere of it in water absorbs with its most prominent peak at 3.28 eV, where its cross-section for each volume is 49 μm² per μm³ and ε is −0.79 + 3.6i. The sphere's plasmon needs ε₁ near −3.5 and a small ε₂.", "From 5.40 eV to 6.34 eV, ε₁ is negative for one polarisation and positive for another, and that is the widest of several such stretches. But to count as hyperbolic it has to be larger in size than ε₂ in both, and no such range is 0.05 eV wide. Within that stretch it comes nearest at 6.09 eV, where ε is 0.74 + 7.3i across c and −0.56 + 6.1i along c."]}, "run_times": {"this_property": ["r²SCAN single point with independent-particle optics (10 atoms, 300 k-points, 75-point k-mesh for the optics, 136 bands, k·p interpolation between the k-points): 77 s on 4 vCPUs (AMD EPYC)."]}}